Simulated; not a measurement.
{"material": "amorphous SiO₂/largely crystalline HfO₂ with an oxide layer of 75% Na and 25% In", "family": "dipole layers between amorphous silica and largely crystalline hafnia", "design": {"dopant": "In", "codopant": "Na", "share": 75}, "added_cations_1e14_per_cm2": {"In": 1.81, "Na": 5.44}, "method": "Learned potentials made this structure. NEP89 quenched the two films, and PET-MAD relaxed them, and then, with every mass set to 25 u, melted the middle of the stack at 5000 K, held it at 3200 K for 4.5 ps, cooled it to 1400 K in 9 ps and then to 100 K, and relaxed it. r²SCAN at 500 eV (PAW, Γ point, dipole correction) then relaxed it for up to 12 steps, towards 0.12 eV/Å. Atoms tagged 0 stayed where the potentials put them, and those tagged 2 moved as one body. The undoped stacks' and crystalline oxides' values were calculated beforehand in the DFT code, with the same PAW files. A threshold shift is the vacuum step of a blank, which is the same stack with a layer of HfO₂, less this stack's.", "check_against_measurements": "This method missed its check: for six elements, differences between mean shifts were 0.32 V off, where 0.25 was allowed and predicting no change gives 0.44. That supports a large change's direction, and not its size. The other quantities are unchecked. No measured shift was compared for In. No measured shift was compared for Na.", "limits": "There is no silicon channel, gate metal or fixed charge, and the layer was put at the interface by hand. The potentials have no explicit long-range electrostatics. PET-MAD's energies favour large dipoles more than r²SCAN's do, so it probably exaggerates differences between layers. The slab's free faces can set its gap. The melt's height is fixed by an assumed volume for each oxide, which the added thickness mostly repeats.", "note": "This is one small glass. Its step scatters from glass to glass by 0.6 to 1.2 V, depending on the layer, so only the mean of many is a prediction. A state's shares are as the DFT code divides it among the atoms, and another division would give other shares.", "zero_of_the_shifts": "The blank only adds HfO₂ to HfO₂, which should shift nothing, yet its vacuum step lies 0.26 ± 0.05 V from that of the stack with no layer, for an unknown cause. So the zero of these shifts is unsure by about that much, and those from the blank were mostly more negative than the measured ones.", "threshold_shift_of_all_cells_V": {"mean": -1.382, "standard_error": 0.087, "cells": 126, "mean_from_the_stack_with_no_layer": -1.115}, "r2SCAN": {"vacuum_step_hafnia_less_silica_eV": -0.775, "slab_gap_eV": 3.435, "highest_filled_state_shares": {"O": 0.94, "Si": 0.04, "Hf": 0.01, "Na": 0.01, "In": 0.0}, "lowest_empty_state_shares": {"O": 0.54, "Si": 0.06, "Hf": 0.07, "Na": 0.08, "In": 0.25}, "threshold_shift_V": -0.021, "largest_force_left_eV_per_angstrom": 0.631, "dopants": {"In": {"effective_coordination_number": 4.12, "oxygen_bond_angstrom": 2.07, "share_of_its_oxygens_on_Si": 0.5, "share_of_its_oxygens_on_Hf": 0.5}, "Na": {"effective_coordination_number": 4.42, "oxygen_bond_angstrom": 2.401, "share_of_its_oxygens_on_Si": 0.46, "share_of_its_oxygens_on_Hf": 0.67}}, "Si_O_Si_bridges": 44, "oxygens_on_one_Si": 8, "O_O_bonds": 0}, "structure_from_the_learned_potentials": {"cell_angstrom": [10.5, 10.5, 28.0], "elements": "O Si O O Si O O O Si O O O Si Si O O Si O O Si Si Si O O O O O O O Si Si O O Si O Si Si O Si O O O O O O O Si O O Si O Si O Si O Si O O O Si O O O Si O O Si Si O O O O O O Hf O O Hf O Hf O Hf O O Hf O O O O O O Hf O O Hf Hf O O Hf O Hf O O O O O O Hf Hf Hf O Hf O Hf Hf O Hf O O O O Hf O O O Hf Hf O O Hf O O O Hf O O Hf O O O Hf O O O O Na In O O In Na Na O O Na O Na Na", "tags": "11101001111001111000000001101101110011010000100011111010011010010000101122212222121121212211212111112211211111222112112211221221122212111222122111111111111111", "positions_angstrom": [[0.43, 8.546, 12.299], [9.658, 9.494, 11.876], [5.943, 6.144, 9.087], [5.727, 4.44, 7.254], [4.035, 9.599, 10.524], [9.86, 3.636, 5.854], [4.069, 10.345, 7.593], [7.402, 7.973, 10.403], [0.716, 1.479, 11.828], [6.932, 3.906, 9.661], [5.767, 7.88, 12.684], [3.89, 1.062, 5.25], [5.192, 7.603, 6.038], [5.874, 1.342, 10.999], [0.814, 4.995, 10.116], [3.201, 5.809, 9.175], [1.588, 6.16, 9.267], [2.062, 2.992, 5.603], [9.553, 6.292, 6.012], [6.739, 4.906, 8.412], [4.602, 10.347, 6.048], [10.162, 10.208, 6.48], [0.714, 2.523, 7.79], [4.682, 3.587, 5.166], [3.867, 2.398, 7.509], [8.304, 9.001, 12.645], [1.919, 1.118, 12.87], [0.279, 1.008, 5.683], [8.929, 2.312, 9.0], [8.437, 8.617, 9.333], [3.622, 2.554, 5.889], [1.472, 7.524, 10.137], [5.318, 2.235, 12.244], [7.271, 7.789, 12.047], [6.201, 0.14, 6.215], [4.479, 6.776, 8.882], [1.853, 7.998, 11.658], [0.666, 1.35, 10.193], [4.22, 1.172, 8.535], [3.37, 0.42, 9.754], [7.399, 4.626, 5.278], [4.439, 8.884, 5.34], [8.222, 4.952, 7.725], [5.248, 6.187, 5.244], [5.455, 1.722, 9.437], [1.017, 6.368, 7.72], [5.783, 4.693, 5.662], [9.318, 7.638, 8.348], [7.899, 6.393, 12.414], [0.066, 4.439, 11.477], [2.889, 9.254, 11.606], [1.783, 0.681, 14.516], [9.977, 0.534, 12.327], [8.778, 4.847, 6.179], [5.405, 10.281, 11.166], [7.301, 9.563, 6.718], [8.658, 9.953, 5.939], [0.871, 3.1, 11.985], [2.559, 6.849, 12.536], [10.303, 7.266, 7.104], [7.467, 1.7, 11.04], [10.142, 0.188, 8.034], [4.367, 7.405, 7.409], [8.107, 2.959, 10.223], [7.586, 9.566, 8.32], [0.325, 8.695, 6.45], [10.347, 1.604, 8.802], [0.586, 2.57, 6.175], [9.091, 3.857, 11.122], [6.732, 8.081, 6.315], [9.462, 9.45, 10.276], [4.379, 8.167, 9.802], [8.712, 9.439, 20.819], [5.213, 6.716, 21.019], [1.713, 8.19, 22.404], [9.912, 6.898, 15.35], [3.454, 1.794, 22.828], [10.459, 0.354, 21.298], [5.206, 4.186, 20.822], [10.459, 5.602, 21.305], [8.825, 5.012, 17.079], [5.215, 8.189, 22.409], [1.722, 0.232, 17.275], [8.732, 10.422, 16.947], [6.96, 0.352, 21.306], [3.685, 7.134, 15.33], [6.958, 1.792, 22.833], [4.981, 5.031, 16.996], [10.463, 9.485, 22.772], [1.71, 6.715, 21.017], [0.273, 8.33, 18.05], [8.619, 3.87, 18.632], [1.709, 1.466, 21.012], [1.846, 9.604, 14.658], [8.707, 2.938, 22.409], [1.704, 9.443, 18.775], [3.468, 0.175, 19.175], [4.426, 4.489, 13.825], [7.065, 1.239, 17.131], [3.484, 5.405, 19.168], [1.707, 2.938, 22.406], [6.966, 9.485, 22.782], [1.727, 5.68, 17.145], [6.972, 5.185, 19.212], [3.462, 7.046, 22.828], [3.199, 8.193, 18.47], [8.714, 2.426, 17.076], [5.242, 4.124, 18.74], [0.025, 1.548, 17.238], [3.75, 6.605, 17.248], [10.459, 1.791, 22.829], [3.46, 5.602, 21.303], [8.712, 6.716, 21.018], [3.318, 1.412, 17.263], [1.686, 4.184, 18.623], [8.709, 1.469, 21.016], [10.113, 6.509, 17.333], [6.205, 1.992, 15.501], [3.465, 9.488, 22.78], [10.464, 7.043, 22.833], [10.482, 2.922, 18.825], [8.846, 9.307, 18.626], [5.218, 9.436, 20.823], [5.21, 1.465, 21.019], [8.446, 7.549, 17.99], [8.714, 8.189, 22.406], [6.96, 5.601, 21.307], [10.481, 5.43, 19.157], [10.415, 0.175, 19.146], [3.46, 0.352, 21.302], [6.95, 4.234, 22.783], [1.716, 9.437, 20.819], [3.628, 2.877, 18.582], [5.207, 2.94, 22.408], [6.973, 10.291, 18.983], [1.682, 2.836, 17.036], [5.069, 9.352, 18.65], [8.701, 4.188, 20.825], [6.964, 7.042, 22.834], [1.707, 4.187, 20.823], [5.96, 3.213, 13.979], [10.452, 4.234, 22.779], [3.456, 4.237, 22.78], [6.695, 2.674, 18.506], [5.069, 0.231, 17.138], [4.118, 9.482, 15.047], [8.967, 5.689, 13.97], [0.406, 1.275, 15.2], [5.446, 7.792, 17.563], [4.405, 6.551, 13.466], [2.46, 4.04, 15.268], [3.208, 3.095, 12.246], [0.099, 5.39, 12.746], [7.532, 4.233, 14.12], [9.875, 9.469, 15.064], [3.121, 1.427, 15.196], [6.945, 6.269, 17.09], [1.47, 7.427, 14.506]]}, "structure_after_r2SCAN": {"cell_angstrom": [10.5, 10.5, 28.0], "elements": "O Si O O Si O O O Si O O O Si Si O O Si O O Si Si Si O O O O O O O Si Si O O Si O Si Si O Si O O O O O O O Si O O Si O Si O Si O Si O O O Si O O O Si O O Si Si O O O O O O Hf O O Hf O Hf O Hf O O Hf O O O O O O Hf O O Hf Hf O O Hf O Hf O O O O O O Hf Hf Hf O Hf O Hf Hf O Hf O O O O Hf O O O Hf Hf O O Hf O O O Hf O O Hf O O O Hf O O O O Na In O O In Na Na O O Na O Na Na", "tags": "11101001111001111000000001101101110011010000100011111010011010010000101122212222121121212211212111112211211111222112112211221221122212111222122111111111111111", "positions_angstrom": [[0.422, 8.61, 12.206], [9.661, 9.574, 11.817], [5.944, 6.143, 9.09], [5.727, 4.44, 7.254], [4.063, 9.598, 10.499], [9.86, 3.636, 5.854], [4.069, 10.345, 7.593], [7.559, 7.836, 10.452], [0.731, 1.542, 11.773], [6.916, 3.897, 9.654], [5.666, 8.189, 12.474], [3.89, 1.062, 5.25], [5.192, 7.603, 6.038], [5.915, 1.339, 10.939], [0.84, 4.989, 10.073], [3.208, 5.81, 9.184], [1.595, 6.174, 9.25], [2.062, 2.992, 5.603], [9.553, 6.292, 6.012], [6.739, 4.906, 8.412], [4.602, 10.347, 6.048], [10.162, 10.208, 6.48], [0.714, 2.523, 7.79], [4.682, 3.587, 5.166], [3.867, 2.398, 7.509], [8.31, 9.11, 12.597], [2.071, 1.111, 12.531], [0.279, 1.008, 5.683], [8.91, 2.3, 8.923], [8.451, 8.614, 9.332], [3.622, 2.554, 5.889], [1.441, 7.57, 10.051], [5.362, 2.196, 12.19], [7.242, 7.909, 12.103], [6.201, 0.14, 6.215], [4.479, 6.776, 8.882], [1.83, 8.018, 11.581], [0.682, 1.426, 10.156], [4.22, 1.172, 8.535], [3.377, 0.43, 9.75], [7.399, 4.626, 5.278], [4.439, 8.884, 5.34], [8.222, 4.952, 7.725], [5.248, 6.187, 5.244], [5.471, 1.737, 9.388], [1.017, 6.368, 7.72], [5.783, 4.693, 5.662], [9.318, 7.638, 8.348], [7.53, 6.551, 12.906], [0.049, 4.462, 11.417], [2.923, 9.223, 11.564], [2.028, 0.708, 14.169], [10.001, 0.602, 12.285], [8.778, 4.847, 6.179], [5.455, 10.283, 11.065], [7.301, 9.563, 6.718], [8.658, 9.953, 5.939], [0.857, 3.156, 12.006], [2.512, 6.802, 12.379], [10.303, 7.266, 7.104], [7.509, 1.659, 10.961], [10.142, 0.188, 8.034], [4.367, 7.405, 7.409], [8.109, 2.941, 10.161], [7.586, 9.566, 8.32], [0.325, 8.695, 6.45], [10.347, 1.604, 8.802], [0.586, 2.57, 6.175], [9.106, 3.855, 11.012], [6.732, 8.081, 6.315], [9.429, 9.546, 10.227], [4.406, 8.168, 9.776], [8.969, 9.513, 20.308], [5.47, 6.79, 20.507], [1.97, 8.264, 21.892], [10.035, 7.033, 15.007], [3.712, 1.868, 22.316], [10.716, 0.428, 20.786], [5.463, 4.261, 20.31], [10.716, 5.677, 20.793], [9.104, 5.066, 16.485], [5.472, 8.264, 21.897], [2.053, 0.417, 16.805], [8.782, 10.417, 16.426], [7.218, 0.426, 20.794], [3.907, 7.264, 14.953], [7.215, 1.866, 22.322], [5.294, 5.104, 16.483], [10.72, 9.559, 22.26], [1.968, 6.79, 20.505], [0.53, 8.561, 17.314], [8.879, 3.951, 18.13], [1.966, 1.54, 20.5], [2.096, 9.645, 14.344], [8.964, 3.013, 21.897], [1.978, 9.568, 18.238], [3.742, 0.248, 18.676], [4.436, 4.623, 13.398], [7.244, 1.307, 16.82], [3.757, 5.464, 18.656], [1.964, 3.012, 21.894], [7.223, 9.56, 22.27], [1.952, 5.796, 16.662], [7.246, 5.268, 18.684], [3.719, 7.12, 22.316], [3.431, 8.263, 17.996], [8.947, 2.43, 16.669], [5.528, 4.177, 18.225], [0.344, 1.677, 16.799], [4.039, 6.668, 16.806], [10.716, 1.865, 22.318], [3.717, 5.677, 20.791], [8.968, 6.79, 20.506], [3.737, 1.512, 16.716], [1.974, 4.272, 18.105], [8.966, 1.543, 20.504], [10.385, 6.64, 16.938], [5.86, 2.44, 15.687], [3.722, 9.562, 22.268], [10.721, 7.118, 22.321], [10.761, 3.038, 18.348], [9.098, 9.41, 18.12], [5.475, 9.511, 20.311], [5.468, 1.539, 20.508], [8.749, 7.573, 17.74], [8.97, 8.264, 21.894], [7.217, 5.675, 20.795], [10.72, 5.505, 18.66], [10.669, 0.272, 18.62], [3.717, 0.426, 20.79], [7.207, 4.308, 22.271], [1.974, 9.511, 20.307], [3.904, 2.948, 18.079], [5.464, 3.014, 21.896], [7.208, 10.412, 18.542], [1.952, 2.975, 16.523], [5.298, 9.362, 18.191], [8.958, 4.263, 20.313], [7.221, 7.116, 22.322], [1.964, 4.261, 20.311], [5.876, 3.318, 13.87], [10.709, 4.308, 22.267], [3.712, 4.311, 22.268], [7.017, 2.73, 18.225], [5.346, 0.121, 16.632], [4.44, 9.49, 14.281], [8.966, 5.541, 14.022], [0.649, 1.365, 14.781], [5.725, 7.776, 17.197], [4.498, 6.644, 13.109], [2.233, 4.177, 14.624], [3.3, 3.086, 11.856], [-0.023, 5.481, 12.614], [7.64, 3.974, 13.86], [10.107, 9.427, 14.79], [3.385, 1.501, 14.694], [7.244, 6.399, 16.666], [1.674, 7.478, 14.422]]}, "run_times": ["melt and quench of 2 cells with the learned potential PET-MAD, 64 runs (158 atoms): 2,750 to 7,012 s each on 4 vCPUs (AMD EPYC, Intel Xeon).", "r²SCAN relaxation, 126 runs (158 atoms): 117 to 786 s each on 16 vCPUs (AMD EPYC, Intel Xeon).", "HSE06 single point, 4 runs (158 atoms): 365 to 646 s each on 16 vCPUs (AMD EPYC)."]}